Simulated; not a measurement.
{"formula": "In2SnO5", "space_group": "Cmcm", "property": "point defect", "of": {"defect": "interstitial H"}, "method": {"name": "HSE06 supercell at one k-point, with the atoms held where r²SCAN left them after a search in PBEsol, and corrected for its size", "program": "VASP 6.6.1, with our DFT code for the band gap and the permittivities, and pydefect 0.10.1 for the correction", "known_error": "Hydrogen's levels were 0.09 eV from measured ones on average in eight semiconductors."}, "notes": ["Charges from +1 to −1 were calculated, in a supercell of 80 atoms whose images lie 10.5 Å apart. There, at one mean-value k-point, away from Γ, VASP relaxed eleven defect structures with PBEsol, and then, with r²SCAN, the best at each charge that the defect held. A relaxation stops, often at its first step in the second functional, once it is predicted to gain under 4 meV more in the first or 8 meV in the second, and that gain is counted. One that runs out of steps may have up to 50 meV left. The size correction (after Kumagai and Oba) uses a static permittivity of 8.4 to 12.8 by axis.", "Only its likeliest places were calculated, so a lower one may have been missed. Only the nearest neighbours are listed, so longer bonds may be left out.", "The remaining notes are on the crystal's structure and ground state.", "The gap of an oxide of Zn, Cd, In or tetravalent Sn in r²SCAN is often half the real one."], "caution": "Some of these results are doubtful; see the notes after them.", "values": {"host_band_gap_eV": 2.92, "stable_charges": [1, 0], "transition_levels": [{"charges": "+1/0", "above_valence_band_eV": 2.89, "below_conduction_band_eV": 0.03, "kind": "shallow donor"}]}, "structure": {"cell": {"a": 4.019, "b": 10.726, "c": 10.5}, "sites": [["Sn", "4c", 0, 0.182, 0.25], ["In", "8f", 0, 0.1379, 0.5668], ["O", "4c", 0, 0.7451, 0.25], ["O", "8f", 0, 0.0503, 0.1158], ["O", "8f", 0, 0.2995, 0.0866]], "relaxed_in": "r²SCAN", "starting_structure": "a guess, made by putting other elements into a known structure and scaling its cell"}, "ground_state": {"method": "r²SCAN", "program": "our DFT code", "energy_above_hull_meV_per_atom": 58, "magnetic_order": "none"}, "notes_on_the_results": {"notes": ["VASP then ran HSE06 on two of the defect's structures and on the perfect cell, with the atoms held. Those are the states that were stable in r²SCAN or might become so, and the hybrid hasn't tested any other charge. The valence-band top is the perfect cell's highest level, moved by r²SCAN's step from its k-point to the true top, and the gap of 2.9 eV is HSE06's by our DFT code. These values leave out spin–orbit coupling, which hardly changes the ground state's gap.", "As the Fermi level rises through the gap, the defect's charge goes from +1 to 0. (+1/0) is shallow: no deeper state of its electron was found, and a hydrogen-like model with a calculated band mass of 0.24 free-electron masses binds it by roughly 0.031 eV. No negative state was found to be stable in the gap.", "Counting from the valence-band top, the study from r²SCAN's energies, in the same gap, has (+1/0) shallow, about 0.031 eV from the conduction-band bottom by a hydrogen-like model.", "At a charge of +1, it has 1 O at 1.00 Å.", "In HSE06 some of the charge is in a band at a charge of 0, so that state is left out.", "These further numbers aren't settled. A state at a charge of 0 isn't counted, since some of the charge is in a band. If it is counted, then by HSE06's own states, at +1 and 0, (+1/0) lies 0.56 eV inside the conduction band. The energy of so spread an electron depends on the cell. At its one k-point, the perfect crystal's lowest empty level lies 0.85 eV above the conduction-band bottom, and the electron gains up to 0.12 eV by exchange with itself.", "A shallow level's depth isn't the hybrid's own, since the model takes its mass and permittivity from the study in r²SCAN. HSE06 often makes so wide a gap too narrow, by a few tenths of an eV or, in the widest, by over 2 eV, so levels may lie further from one edge or both than is given, and one just inside the true gap may be missed."]}, "run_times": {"this_property": ["Our DFT code, r²SCAN single point (16 atoms, 48 k-points): 8 s on 4 vCPUs (AMD EPYC).", "Our DFT code, HSE06 single point with band energies (16 atoms, 81 k-points, bands at 3 k-points): 2.0 min on 16 vCPUs (AMD EPYC).", "Our DFT code, r²SCAN single point with band energies (16 atoms, 96 k-points, bands at 4 k-points): 9 s on 4 vCPUs (AMD EPYC).", "Our DFT code, r²SCAN DFPT Γ-point phonons, permittivity and Born charges with their ground state (16 atoms, 80 k-points, further k-points of its own for the field's response): 72 s on 16 vCPUs (AMD EPYC).", "pydefect, finite-size charge corrections, 13 runs: 2 to 3 s each on 4 vCPUs (AMD EPYC), summing to 36 s.", "Its runs, timed or not, include those on the perfect crystal, and the semilocal search for the defect's structures."]}}